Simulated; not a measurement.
{"formula": "Bi2S3", "space_group": "Pnma", "property": "the electronic permittivity and Born charges in a chosen functional, on the same structure", "method": {"name": "the electrons' response, starting from the crystal as relaxed in r²SCAN+rVV10", "program": "our DFT code", "settings": {"functional": "r2scan"}, "run_in": "r²SCAN", "as_run": ["Our DFT code calculated the response to a field by perturbation theory in r²SCAN, on the structure from r²SCAN+rVV10."], "by_quantity": ["birefringence: r²SCAN, on the structure from r²SCAN+rVV10, of the electrons alone, at long wavelengths; in size", "electronic permittivity: r²SCAN, on the structure from r²SCAN+rVV10", "refractive index: r²SCAN, on the structure from r²SCAN+rVV10, of the electrons alone, at long wavelengths"], "in_general": "Perturbation theory in the chosen functional, with no U, gives the electrons' response to a uniform field, with local fields and exchange and correlation. The structure and magnetic order stay the ground state's, so a difference between functionals is the electrons' alone. Against about 20 crystals' measurements, the mean permittivity in PBEsol was typically 10% high, in r²SCAN 4% high and in HSE06 2% off, more at narrow gaps. Our DFT code, or in a repeat VASP, gives the permittivity and the Born charges, and our own scripts impose the crystal's symmetry and the charges' sum rule, and take square roots for the indices."}, "notes": ["Our DFT code calculated the response to a field by perturbation theory in r²SCAN, on the structure from r²SCAN+rVV10."], "values": {"electronic_permittivity_in_r²SCAN": 11.89, "refractive_index_in_r²SCAN": 3.448, "birefringence_in_r²SCAN": 0.527}, "structure": {"cell": {"a": 11.361, "b": 3.987, "c": 11.076}, "sites": [["Bi", "4c", 0.0132, 0.25, 0.1742], ["Bi", "4c", 0.3393, 0.25, 0.9672], ["S", "4c", 0.0491, 0.25, 0.6286], ["S", "4c", 0.2141, 0.25, 0.3067], ["S", "4c", 0.3784, 0.25, 0.5573]], "relaxed_in": "r²SCAN+rVV10", "starting_structure": "a measured one from the Crystallography Open Database"}, "notes_on_the_results": {"notes": ["Electronic permittivity ε∞, with the ions held: 9.60 along a, 13.15 along b and 12.91 along c, with a mean of 11.89. Well below the gap and above the vibrations, the mean gives a refractive index of 3.448, and the birefringence is 0.527. Light that passes straight through the layers has indices of 3.592 and 3.626, which differ by 0.034.", "Born charges in e, as means over directions: Bi1 +5.33 (principal values +3.26, +5.54 and +7.19), Bi2 +4.85 (principal values +3.68, +4.30 and +6.58), S1 −3.49 (principal values −4.31, −4.05 and −2.11), S2 −3.11 (principal values −3.64, −3.60 and −2.10), S3 −3.58 (principal values −4.48, −4.18 and −2.08)."]}, "run_times": {"this_calculation": ["Our DFT code, r²SCAN single point (20 atoms, 32 k-points): 19 s on 4 vCPUs (Intel Xeon).", "Our DFT code, r²SCAN DFPT permittivity and Born charges with their ground state (20 atoms, 32 k-points, 160-point k-mesh for the field's response in a reduced basis): 20 min on 16 vCPUs (Intel Xeon).", "Together these used 5.3 vCPU-hours."]}}